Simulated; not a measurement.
{"series": "Sb on N in GaN", "what_changes": "the dopant's concentration, and with it the shape of its ordered array", "about": "These values are gathered from the members' own records, and the series may have further members that aren't given here. A pair of members is compared in the methods that have both. The methods disagree on it if two put it in opposite orders, each by more than any stated margin, and it's otherwise too close to tell if one is within that margin. Signs are counted likewise. A percentage is null where the mean size is within the margin. Agreement between methods doesn't show that they're right.", "quantities": [{"quantity": "free electrons for each dopant, with holes negative", "methods_and_checks": ["Plane-wave PAW calculations in VASP 6.6.1 (our patched build) of ordered supercells with the undoped lattice, on r²SCAN's structures (with rVV10 in a layered host), with no spin–orbit coupling. Our own script unfolds their bands onto the host's."], "members": [{"member": "1.39% of the N sites (6.1×10²⁰ cm⁻³)", "note": "In r²SCAN, TASK and LAK other states lie between the host's edges, so the cell's own gap is narrower.", "r²SCAN": 0.0, "TASK": 0.0, "LAK": 0.0}, {"member": "2.78% of the N sites (1.2×10²¹ cm⁻³)", "note": "In HSE06, r²SCAN, TASK and LAK other states lie between the host's edges, so the cell's own gap is narrower.", "HSE06": 0.0, "r²SCAN": 0.0, "TASK": 0.0, "LAK": 0.0}, {"member": "6.25% of the N sites (2.7×10²¹ cm⁻³)", "note": "In HSE06, r²SCAN, TASK and LAK a band edge isn't well defined.", "HSE06": 0.0, "r²SCAN": 0.0, "TASK": 0.0, "LAK": 0.0}], "agreement": {"margin": 0.15, "all methods": {"on_each_member's_sign": {"agree": 0, "disagree": 0, "too_close_to_tell": 3}, "on_each_pair's_order": {"agree": 0, "disagree": 0, "too_close_to_tell": 3}}, "TASK against r²SCAN": {"on_each_member's_sign": {"agree": 0, "disagree": 0, "too_close_to_tell": 3}, "on_each_pair's_order": {"agree": 0, "disagree": 0, "too_close_to_tell": 3}, "mean_difference": 0.0, "mean_absolute_difference_as_percent_of_the_mean_size": null, "mean_absolute_difference_in_changes_between_members_as_percent_of_their_mean_size": null}, "LAK against r²SCAN": {"on_each_member's_sign": {"agree": 0, "disagree": 0, "too_close_to_tell": 3}, "on_each_pair's_order": {"agree": 0, "disagree": 0, "too_close_to_tell": 3}, "mean_difference": 0.0, "mean_absolute_difference_as_percent_of_the_mean_size": null, "mean_absolute_difference_in_changes_between_members_as_percent_of_their_mean_size": null}, "HSE06 against r²SCAN": {"on_each_member's_sign": {"agree": 0, "disagree": 0, "too_close_to_tell": 2}, "on_each_pair's_order": {"agree": 0, "disagree": 0, "too_close_to_tell": 1}, "mean_difference": 0.0, "mean_absolute_difference_as_percent_of_the_mean_size": null, "mean_absolute_difference_in_changes_between_members_as_percent_of_their_mean_size": null}}}, {"quantity": "the gap between the cell's own filled and empty bands, at the undoped lattice, in eV", "methods_and_checks": ["Plane-wave PAW calculations in VASP 6.6.1 (our patched build) of ordered supercells with the undoped lattice, on r²SCAN's structures (with rVV10 in a layered host), with no spin–orbit coupling. Our own script unfolds their bands onto the host's. It's over the k-points that were run, and counts the dopant's own bands. It's negative where they overlap, and isn't given where the carriers are clearly free or a band is partly filled. "], "members": [{"member": "1.39% of the N sites (6.1×10²⁰ cm⁻³)", "note": "In r²SCAN, TASK and LAK other states lie between the host's edges, so the cell's own gap is narrower.", "r²SCAN": 1.635, "TASK": 2.227, "LAK": 1.957}, {"member": "2.78% of the N sites (1.2×10²¹ cm⁻³)", "note": "In HSE06, r²SCAN, TASK and LAK other states lie between the host's edges, so the cell's own gap is narrower.", "HSE06": 1.953, "r²SCAN": 1.233, "TASK": 1.807, "LAK": 1.559}, {"member": "6.25% of the N sites (2.7×10²¹ cm⁻³)", "note": "In HSE06, r²SCAN, TASK and LAK a band edge isn't well defined.", "HSE06": 0.782, "r²SCAN": 0.128, "TASK": 0.588, "LAK": 0.41}], "agreement": {"margin": 0.01, "all methods": {"on_each_member's_sign": {"agree": 3, "disagree": 0}, "on_each_pair's_order": {"agree": 3, "disagree": 0}}, "TASK against r²SCAN": {"on_each_member's_sign": {"agree": 3, "disagree": 0}, "on_each_pair's_order": {"agree": 3, "disagree": 0}, "mean_difference": 0.542, "mean_absolute_difference_as_percent_of_the_mean_size": 54.3, "mean_absolute_difference_in_changes_between_members_as_percent_of_their_mean_size": 8.8}, "LAK against r²SCAN": {"on_each_member's_sign": {"agree": 3, "disagree": 0}, "on_each_pair's_order": {"agree": 3, "disagree": 0}, "mean_difference": 0.31, "mean_absolute_difference_as_percent_of_the_mean_size": 31.0, "mean_absolute_difference_in_changes_between_members_as_percent_of_their_mean_size": 2.9}, "HSE06 against r²SCAN": {"on_each_member's_sign": {"agree": 2, "disagree": 0}, "on_each_pair's_order": {"agree": 1, "disagree": 0}, "mean_difference": 0.687, "mean_absolute_difference_as_percent_of_the_mean_size": 101.0, "mean_absolute_difference_in_changes_between_members_as_percent_of_their_mean_size": 6.0}}}, {"quantity": "the change in the gap between the host's band edges, at the undoped lattice, in eV", "methods_and_checks": ["Plane-wave PAW calculations in VASP 6.6.1 (our patched build) of ordered supercells with the undoped lattice, on r²SCAN's structures (with rVV10 in a layered host), with no spin–orbit coupling. Our own script unfolds their bands onto the host's. None of these functionals has the carriers' dynamical screening, which narrows a real doped crystal's gap, and only the hybrid has part of their exchange. The gap's narrowing by carriers missed our check: for Si in β-Ga₂O₃ and Zn in GaAs, HSE06 gave only about 12% of that inferred from measurements, and the meta-GGAs about 5%. For 11 isovalent dopants in tetrahedral hosts and In₂O₃, HSE06's change of gap, with the lattice free, always had the measured sign, and a median error of 0.02 eV, or 18% (15 to 34% in the meta-GGAs). It missed our check on the differences between one host's dopants. The array's shape matters. For 147 dopants in two shapes of cell, scaled to one concentration, r²SCAN's change of gap differed by a median of 0.012 eV (28% of it), and for one in ten by over 0.04 eV, or more than its own size. The edges are the host's own, at Γ and at Γ, and each is the mean of any states that the dopant splits, at one k-point of the cell. Its own states, a split-off one or another valley may lie further into the gap."], "members": [{"member": "1.39% of the N sites (6.1×10²⁰ cm⁻³)", "note": "In r²SCAN, TASK and LAK other states lie between the host's edges, so the cell's own gap is narrower.", "r²SCAN": 0.132, "TASK": 0.127, "LAK": 0.127}, {"member": "2.78% of the N sites (1.2×10²¹ cm⁻³)", "note": "In HSE06, r²SCAN, TASK and LAK other states lie between the host's edges, so the cell's own gap is narrower.", "HSE06": 0.192, "r²SCAN": 0.197, "TASK": 0.182, "LAK": 0.189}, {"member": "6.25% of the N sites (2.7×10²¹ cm⁻³)", "note": "In HSE06, r²SCAN, TASK and LAK a band edge isn't well defined."}], "agreement": {"margin": 0.01, "all methods": {"on_each_member's_sign": {"agree": 2, "disagree": 0}, "on_each_pair's_order": {"agree": 1, "disagree": 0}}, "TASK against r²SCAN": {"on_each_member's_sign": {"agree": 2, "disagree": 0}, "on_each_pair's_order": {"agree": 1, "disagree": 0}, "mean_difference": -0.01, "mean_absolute_difference_as_percent_of_the_mean_size": 6.1, "mean_absolute_difference_in_changes_between_members_as_percent_of_their_mean_size": 15.4}, "LAK against r²SCAN": {"on_each_member's_sign": {"agree": 2, "disagree": 0}, "on_each_pair's_order": {"agree": 1, "disagree": 0}, "mean_difference": -0.0065, "mean_absolute_difference_as_percent_of_the_mean_size": 4.0, "mean_absolute_difference_in_changes_between_members_as_percent_of_their_mean_size": 4.6}}}, {"quantity": "the change in the gap once the lattice is free, in eV", "methods_and_checks": ["Plane-wave PAW calculations in VASP 6.6.1 (our patched build) of ordered supercells with the undoped lattice, on r²SCAN's structures (with rVV10 in a layered host), with no spin–orbit coupling. Our own script unfolds their bands onto the host's. None of these functionals has the carriers' dynamical screening, which narrows a real doped crystal's gap, and only the hybrid has part of their exchange. The gap's narrowing by carriers missed our check: for Si in β-Ga₂O₃ and Zn in GaAs, HSE06 gave only about 12% of that inferred from measurements, and the meta-GGAs about 5%. For 11 isovalent dopants in tetrahedral hosts and In₂O₃, HSE06's change of gap, with the lattice free, always had the measured sign, and a median error of 0.02 eV, or 18% (15 to 34% in the meta-GGAs). It missed our check on the differences between one host's dopants. The array's shape matters. For 147 dopants in two shapes of cell, scaled to one concentration, r²SCAN's change of gap differed by a median of 0.012 eV (28% of it), and for one in ten by over 0.04 eV, or more than its own size. The edges are the host's own, at Γ and at Γ, and each is the mean of any states that the dopant splits, at one k-point of the cell. Its own states, a split-off one or another valley may lie further into the gap. To that is added the undoped host's change of gap, in r²SCAN, under the strain that would free the doped cell."], "members": [{"member": "1.39% of the N sites (6.1×10²⁰ cm⁻³)", "note": "In r²SCAN, TASK and LAK other states lie between the host's edges, so the cell's own gap is narrower.", "r²SCAN": 0.028, "TASK": 0.023, "LAK": 0.023}, {"member": "2.78% of the N sites (1.2×10²¹ cm⁻³)", "note": "In HSE06, r²SCAN, TASK and LAK other states lie between the host's edges, so the cell's own gap is narrower.", "HSE06": -0.017, "r²SCAN": -0.012, "TASK": -0.027, "LAK": -0.02}, {"member": "6.25% of the N sites (2.7×10²¹ cm⁻³)", "note": "In HSE06, r²SCAN, TASK and LAK a band edge isn't well defined."}], "agreement": {"margin": 0.01, "all methods": {"on_each_member's_sign": {"agree": 2, "disagree": 0}, "on_each_pair's_order": {"agree": 1, "disagree": 0}}, "TASK against r²SCAN": {"on_each_member's_sign": {"agree": 2, "disagree": 0}, "on_each_pair's_order": {"agree": 1, "disagree": 0}, "mean_difference": -0.01, "mean_absolute_difference_as_percent_of_the_mean_size": 50.0, "mean_absolute_difference_in_changes_between_members_as_percent_of_their_mean_size": 25.0}, "LAK against r²SCAN": {"on_each_member's_sign": {"agree": 2, "disagree": 0}, "on_each_pair's_order": {"agree": 1, "disagree": 0}, "mean_difference": -0.0065, "mean_absolute_difference_as_percent_of_the_mean_size": 32.5, "mean_absolute_difference_in_changes_between_members_as_percent_of_their_mean_size": 7.5}}}, {"quantity": "the lattice's mean linear strain over the dopants' density, in Å³", "methods_and_checks": ["r²SCAN in VASP 6.6.1 (our patched build): the stress of an ordered supercell, relaxed at the undoped lattice, over the host's stiffness. Against measured lattices, for 17 dopants in Si, Ge, diamond, GaAs, GaSb and two oxides, the median error in the strain over the dopants' density was 0.25 Å³, or 9%, with every sign right, which passed our check. In those oxides, Nb's in SrTiO₃ was 1% too large, and Sn's in In₂O₃ 37% too small. It has no layered host."], "members": [{"member": "1.39% of the N sites (6.1×10²⁰ cm⁻³)", "note": "In r²SCAN, TASK and LAK other states lie between the host's edges, so the cell's own gap is narrower.", "r²SCAN": 8.05}, {"member": "2.78% of the N sites (1.2×10²¹ cm⁻³)", "note": "In HSE06, r²SCAN, TASK and LAK other states lie between the host's edges, so the cell's own gap is narrower.", "r²SCAN": 8.19}, {"member": "6.25% of the N sites (2.7×10²¹ cm⁻³)", "note": "In HSE06, r²SCAN, TASK and LAK a band edge isn't well defined.", "r²SCAN": 8.55}]}]}